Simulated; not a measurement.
{"formula": "C32H28MnO10", "space_group": "P-1", "property": "Bader charges", "method": {"name": "r²SCAN+rVV10, with Bader's analysis of the density", "program": "our DFT code", "known_error": "In our tests on over 100 crystals, our DFT code's and VASP's mean charges of an element differed by 0.01 e in the median, and by about 0.3 e at most, in perchlorates, where our DFT code's match a calculation with all the electrons."}, "notes": ["Sites are numbered by element in the order of the structure's list, and are given only where an element's atoms differ by 0.05 e or more.", "A Bader charge is not an oxidation state: in a salt it's usually smaller, and in an alloy it also counts how the atoms share the space.", "Our own script averages the atoms' charges, and gives any maximum of the density on a bond between two like atoms of a non-metal or metalloid to those atoms.", "The remaining notes are on the crystal's structure and ground state.", "Without a U, the gap in r²SCAN+rVV10 of a compound with moments on an open d shell can be several times too narrow.", "r²SCAN+rVV10 can choose the wrong magnetic order, or give one to a crystal that really has none."], "structure": {"cell": {"a": 4.534, "b": 11.43, "c": 13.366, "alpha": 90.19, "beta": 96.56, "gamma": 99.38}, "sites": [["Mn", "1a", 0, 0, 0], ["H", "2i", -0.033, 0.558, 0.9075], ["H", "2i", 0.0053, 0.0622, 0.7347], ["H", "2i", 0.1532, 0.7985, 0.3962], ["H", "2i", 0.1092, 0.6933, 0.9788], ["H", "2i", 0.1763, 0.5187, 0.7628], ["H", "2i", 0.2472, 0.1781, 0.1318], ["H", "2i", 0.2343, 0.6802, 0.1576], ["H", "2i", 0.2978, 0.2376, 0.494], ["H", "2i", 0.3461, 0.6317, 0.9031], ["H", "2i", 0.2831, 0.0514, 0.4224], ["H", "2i", 0.381, 0.8453, 0.5898], ["H", "2i", 0.3979, 0.5386, 0.284], ["H", "2i", 0.4898, 0.109, 0.0937], ["H", "2i", 0.4923, 0.9679, 0.6763], ["C", "2i", 0.0101, 0.325, 0.2654], ["C", "2i", 0.0459, 0.5347, 0.6032], ["C", "2i", 0.0492, 0.2274, 0.6559], ["C", "2i", 0.0829, 0.5735, 0.706], ["C", "2i", 0.0796, 0.3914, 0.4713], ["C", "2i", 0.1161, 0.4247, 0.5741], ["C", "2i", 0.115, 0.6441, 0.9095], ["C", "2i", 0.1356, 0.1495, 0.7285], ["C", "2i", 0.1556, 0.2561, 0.3387], ["C", "2i", 0.1845, 0.2883, 0.4383], ["C", "2i", 0.2148, 0.3416, 0.6506], ["C", "2i", 0.3931, 0.1827, 0.7966], ["C", "2i", 0.4272, 0.0969, 0.3691], ["C", "2i", 0.4394, 0.7044, 0.2086], ["C", "2i", 0.47, 0.3742, 0.7201], ["C", "2i", 0.4907, 0.0966, 0.8716], ["O", "2i", -0.0111, 0.2837, 0.1694], ["O", "2i", 0.2461, 0.8811, 0.0838], ["O", "2i", 0.2604, 0.1631, 0.3002], ["O", "2i", 0.3163, 0.1487, 0.0719], ["O", "2i", 0.3027, 0.0032, 0.8844]], "relaxed_in": "r²SCAN+rVV10", "starting_structure": "a measured one from the Crystallography Open Database"}, "values": {"mean_charges_e": {"Mn": 1.61, "H": 0.14, "C": 0.21, "O": -1.23}, "charges_of_unlike_sites_e": {"H1": 0.02, "H2": 0.08, "H3": 0.03, "H4": 0.1, "H5": 0.06, "H6": 0.63, "H7": 0.06, "H8": 0.06, "H9": 0.05, "H10": 0.02, "H11": 0.05, "H12": 0.07, "H13": 0.64, "H14": 0.06, "C1": 0.52, "C2": 0.01, "C3": -0.04, "C4": -0.01, "C5": 0.0, "C6": 0.0, "C7": 0.45, "C8": -0.03, "C9": 0.52, "C10": -0.01, "C11": -0.02, "C12": -0.02, "C13": 0.45, "C14": -0.03, "C15": -0.05, "C16": 1.69, "O1": -1.16, "O2": -1.28, "O3": -1.15, "O4": -1.26, "O5": -1.3}, "mean_basin_volumes_Å3": {"Mn": 9.9, "H": 6.1, "C": 9.8, "O": 15.1}}, "ground_state": {"method": "r²SCAN+rVV10", "program": "our DFT code", "energy_above_hull_meV_per_atom": 194, "magnetic_order": "antiferromagnetic"}, "notes_on_the_results": {"notes": ["The basins leave out 5% of the cell, where the density is under 0.001 electrons per bohr³.", "The remaining notes are on the crystal's structure and ground state.", "Its volume ends 5% smaller than in the measured structure from which it began. The calculation leaves out thermal and zero-point expansion."]}, "run_times": {"this_property": ["Our DFT code, r²SCAN+rVV10 single point with Bader charges (142 atoms, 32 k-points, spin-polarised): 9.5 min on 16 vCPUs (AMD EPYC)."]}}